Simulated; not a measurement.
{"formula": "PbSe", "space_group": "Fm-3m", "property": "relaxed structure and ground state", "method": {"name": "BEEF-vdW", "program": "VASP 6.6.1", "in_general": "The crystal is relaxed with density functional theory in VASP, a plane-wave PAW code, using BEEF-vdW, a nonlocal van der Waals functional that was trained on molecules, solids and surfaces, with spin. DFT starts from a learned potential's guess (PET-MAD or PET-OMat) where that lies near the starting structure, and from the starting structure too where the guess goes far. A few collinear magnetic orders are tried wherever a moment survives, and the relaxation keeps the starting symmetry unless such an order lowers it. All this is at 0 K, for perfectly ordered crystals, without zero-point energy, spin–orbit coupling or a Hubbard U. VASP gives the energies, forces and stresses, and our own optimiser moves the atoms and the cell, with the stress corrected for the finite cutoff.", "caveats": ["Spin–orbit coupling, which is left out, may narrow or close this gap. In our tests on 186 insulators with lead, pooled over methods from PBE and r²SCAN to hybrids and G₀W₀, it took 0.3 eV off the gap in the median, and up to 1.4."]}, "structure": {"cell": {"a": 6.279}, "sites": [["Pb", "4a", 0, 0, 0], ["Se", "4b", 0.5, 0.5, 0.5]], "relaxed_in": "BEEF-vdW", "starting_structure": "a measured one from the Crystallography Open Database", "before_relaxation": {"space_group": "Fm-3m", "cell": {"a": 6.121}, "sites": [["Pb", "4a", 0, 0, 0], ["Se", "4b", 0.5, 0.5, 0.5]]}}, "values": {"volume_Å3_per_atom": 30.94, "density_g_per_cm3": 7.68, "formation_energy_eV_per_atom": -0.59, "band_gap_eV": 0.61, "least_direct_gap_eV": 0.61, "magnetic_order": "none"}, "measured": ["Measured at 298 K: a = 6.121 Å (Noda et al., Acta Crystallographica C, 1987; COD 9011360). The relaxed volume is 8.0% larger."], "notes_on_the_results": {"notes": ["Relaxed PbSe: space group Fm-3m, 2 atoms in the primitive cell, 30.94 Å³ per atom, 7.68 g/cm³", "Neighbours: Pb has 6 Se at 3.14 Å [PbSe₆ octahedron]. Se has 6 Pb at 3.14 Å.", "Formation energy: −0.590 eV per atom, from fcc Pb (space group Fm-3m) and trigonal Se (space group P3_121).", "Magnetism: no moments survive from a start with parallel spins.", "Band gap (BEEF-vdW): 0.61 eV, direct, at L. Spin–orbit coupling, which is left out, may narrow or close this gap. In our tests on 186 insulators with lead, pooled over methods from PBE and r²SCAN to hybrids and G₀W₀, it took 0.3 eV off the gap in the median, and up to 1.4."]}, "run_times": {"this_calculation": ["VASP, BEEF-vdW single point (2 atoms, 4×4×4 k-mesh, spin-polarised, light settings): 66 s on 16 vCPUs (AMD EPYC).", "The learned potential PET-OMat, finite-difference Hessian to precondition DFT's relaxation, 2 runs (2 atoms): 8 s each on 4 vCPUs.", "VASP, BEEF-vdW relaxation, 2 runs (2 atoms, 3 steps): 35 s (6×6×6 k-mesh) and 39 s (7×7×7 k-mesh) on 16 vCPUs (AMD EPYC).", "VASP, BEEF-vdW single point with band energies (2 atoms, 5×5×5 k-mesh, bands at 49 k-points): 24 s on 16 vCPUs (AMD EPYC).", "Together these used 45 vCPU-minutes."]}}